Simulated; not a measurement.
{"formula": "C8H22CeCl3O3", "space_group": "P-1", "property": "refractive index and optical absorption", "method": {"name": "r²SCAN+rVV10 by independent particles, moved to HSE06's gap, without excitons, local fields, phonons or spin–orbit coupling", "program": "dft", "known_error": "We have no test on magnets, and in our tests on 54 other crystals with direct gaps over 1.2 eV, it missed the refractive index measured below the gap by 3% on average."}, "notes": ["Spin–orbit coupling, which is left out, splits a partly filled f shell, and may change the gap and this spectrum markedly.", "The onsets share the error of HSE06's gap. We have no test on such magnets, and in our tests on 44 magnetic insulators of 3d metals HSE06 missed the measured gap by 0.7 eV on average.", "Coordinates of k are in the reciprocal axes of the conventional cell.", "The remaining notes are on the crystal's structure and ground state.", "r²SCAN leaves the 4f electron of trivalent Ce at the Fermi level, which can make an insulator a metal. A partly filled 4f shell has several states in r²SCAN, and a calculation can end in one that is up to 0.1 eV per atom above the lowest.", "r²SCAN+rVV10 can choose the wrong magnetic order, or give one to a crystal that really has none."], "caution": "Some of these results are doubtful; see the notes after them.", "values": {"refractive_index_at_long_wavelengths": 1.52, "electronic_permittivity": 2.31, "refractive_index_at_589_nm": 1.53, "refractive_index_at_589_nm_by_polarisation": {"at 23° from c": 1.51, "at 34° from a": 1.53, "at 45° from b": 1.54}, "birefringence_at_long_wavelengths": 0.028, "birefringence_at_589_nm": 0.029, "abbe_number": 85, "onset_of_direct_absorption_at_1_per_μm_eV": 6.86, "onset_above_band_gap_eV": 2.22, "onset_of_direct_absorption_at_10_per_μm_eV": 8.38, "direct_absorption_at_589_nm_per_μm": 0, "efficiency_of_an_ideal_solar_cell_0.5_μm_thick_by_direct_absorption_percent": 0.0}, "structure": {"cell": {"a": 5.624, "b": 11.242, "c": 12.896, "alpha": 70.88, "beta": 79.65, "gamma": 78.41}, "sites": [["Ce", "2i", 0.1793, 0.1608, 0.0293], ["H", "2i", 0.0173, 0.3194, 0.6518], ["H", "2i", -0.0039, 0.6005, 0.2501], ["H", "2i", 0.0959, 0.8289, 0.5526], ["H", "2i", 0.069, 0.2564, 0.2536], ["H", "2i", 0.0524, 0.5547, 0.5634], ["H", "2i", 0.0994, 0.0787, 0.5474], ["H", "2i", 0.1158, 0.2417, 0.4851], ["H", "2i", 0.1849, 0.1149, 0.8081], ["H", "2i", 0.2465, 0.036, 0.3671], ["H", "2i", 0.2848, 0.3822, 0.3281], ["H", "2i", 0.2665, 0.4375, 0.9487], ["H", "2i", 0.323, 0.529, 0.6236], ["H", "2i", 0.3448, 0.4181, 0.1824], ["H", "2i", 0.3123, 0.4573, 0.5217], ["H", "2i", 0.3458, 0.8571, 0.2987], ["H", "2i", 0.4402, 0.3227, 0.7684], ["H", "2i", 0.4101, 0.1573, 0.6255], ["H", "2i", 0.4077, 0.7201, 0.4118], ["H", "2i", 0.4635, 0.1065, 0.4005], ["H", "2i", 0.5246, 0.3576, 0.9621], ["H", "2i", 0.4329, 0.6828, 0.7335], ["H", "2i", 0.5499, 0.144, 0.1875], ["C", "2i", 0.124, 0.3685, 0.6837], ["C", "2i", 0.0893, 0.1556, 0.4696], ["C", "2i", 0.2076, 0.4835, 0.593], ["C", "2i", 0.2611, 0.228, 0.2681], ["C", "2i", 0.2777, 0.1236, 0.3782], ["C", "2i", 0.3371, 0.2741, 0.735], ["C", "2i", 0.371, 0.3436, 0.2606], ["C", "2i", 0.508, 0.2094, 0.6579], ["O", "2i", 0.2397, 0.1789, 0.8315], ["O", "2i", 0.3656, 0.3587, 0.9402], ["O", "2i", 0.3773, 0.1779, 0.1775], ["Cl", "2i", 0.1027, 0.9575, 0.7711], ["Cl", "2i", 0.1721, 0.6295, 0.9717], ["Cl", "2i", 0.2813, 0.8983, 0.0323]], "relaxed_in": "r²SCAN+rVV10", "starting_structure": "a measured one from the Crystallography Open Database"}, "ground_state": {"method": "r²SCAN+rVV10", "program": "dft", "energy_above_hull_meV_per_atom": 51, "magnetic_order": "ferromagnetic", "kind_of_order_is_decided_in_this_method": false}, "notes_on_the_results": {"notes": ["Every transition is moved up by 3.65 eV, which makes the least direct gap 4.68 eV, as in HSE06. The band gap in HSE06 is 4.65 eV, and without phonons nothing is absorbed between the two.", "The transition across r²SCAN+rVV10's least direct gap, at the zone-boundary point k = (0.5, 0.5, 0.5), is forbidden or nearly so: its Kane energy 2|p|²/m is under 0.01 eV. No transition at that point up to 3.0 eV higher has a mean Kane energy of 1 eV.", "Direct absorption that is under 1 per μm, but can still matter in a thick piece, begins at the least direct gap of 4.68 eV.", "Some polarisation reaches 1 per μm at 4.68 eV, but from 4.84 to 6.84 eV none does, and only at 7.30 eV do they all. The first polarisation lies at 20° from a and the last at 37° from b, 24° apart. In between, the strongest absorption falls back to 0.00 per μm, at 5.01 eV.", "Up to 12 eV, the mean ε₂, smoothed, has a peak of 0.39 at 8.4 eV.", "The shift exceeds the gap that it corrects, so the strength of the absorption near the edge is uncertain. Where that absorption is strong, the index is uncertain too, even at long wavelengths. In a magnet one shift for all transitions is crude, and those within an ion's own shell, which colour many such crystals, are missing. Local fields would lower the index and the absorption most for light polarised perpendicular to its chains. r²SCAN+rVV10 misplaces the f levels of Ce, so the transitions from or to them are unreliable.", "A weaker band lies below the main absorption, and the onset at 1 per μm may be either's.", "The remaining notes are on the crystal's structure and ground state.", "Its volume ends 5% smaller than in the measured structure from which it began. The calculation leaves out thermal and zero-point expansion.", "The magnetic order is undecided, since the lowest states are too close to rank with confidence.", "The magnetic order is in doubt, since the runs that ranked the orders may have filled the orbitals differently.", "Beside the open 4f shell of trivalent Ce, the gap in r²SCAN+rVV10 usually opens at the 4f levels, and one of this size was typically a third of HSE06's in our tests."]}, "run_times": {"this_property": ["HSE06 single point with band energies (74 atoms, 12 k-points, bands at 5 k-points, spin-polarised): 32 min on 32 vCPUs (AMD EPYC).", "r²SCAN+rVV10 single point with independent-particle optics, with its SCF unconverged, 3 runs (74 atoms, 72 k-points, spin-polarised): from 12 min to 19 min (both of those: 1 k-point for the optics, 113 empty bands) on 16 vCPUs (AMD EPYC), summing to 47 min.", "r²SCAN+rVV10 single point with independent-particle optics, 2 runs (74 atoms, 72 k-points, spin-polarised): 11 min (1 k-point for the optics, 113 empty bands) and 28 min (204 empty bands) on 32 vCPUs (AMD EPYC).", "Together these used 50 vCPU-hours."]}}